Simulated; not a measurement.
{"formula": "Sc2GeSe4", "space_group": "Fd-3m", "property": "Seebeck coefficient against doping and temperature", "of": {"carriers": "holes"}, "method": {"name": "Boltzmann equation at a constant relaxation time, on r²SCAN's bands with spin–orbit coupling and without rVV10", "program": "The DFT code and BoltzTraP2 26.3.1", "known_error": "In our tests on 18 doped crystals with gaps under 1 eV in r²SCAN, it missed 76 measured coefficients by 24 μV/K in the median, and nine in ten by under 100."}, "notes": ["BoltzTraP2 interpolated the bands from 106 k-points that symmetry leaves distinct, and misses further points near the edges by about 3 meV.", "Each mass is that of one parabolic band with as many holes and the same conductivity or Seebeck coefficient. Those are of the holes alone, and count the undoped crystal's own among them.", "While one sign of carrier conducts, the coefficient depends on how the relaxation time changes with energy, and not on its length. The second set of values has scattering in proportion to the density of states, which in doped crystals missed measurements by more, nearly always falling short, and sometimes had the wrong sign.", "The highest power factor is sought among the dopings of 10¹⁷ to 10²¹ per cm³ that give the coefficient the carriers' own sign, and leave the Fermi level within 0.5 eV of the gap.", "Doping only moves the Fermi level in the static crystal's bands, which is crude at 10²¹ per cm³. Phonon drag and polarons are left out, and whether the crystal can be so doped or so heated isn't calculated."], "caution": "Some of these results are doubtful; see the notes after them.", "values": {"net_doping_per_cm3": [1e+18, 1e+19, 1e+20, 1e+21], "seebeck_coefficient_microvolt_per_K": {"300 K": [609, 413, 228, 71], "600 K": [683, 501, 305, 119], "900 K": [223, 467, 341, 147]}, "seebeck_coefficient_with_scattering_by_density_of_states_microvolt_per_K": {"300 K": [514, 319, 152, 56], "600 K": [626, 447, 258, 106], "900 K": [255, 448, 315, 140]}, "conductivity_over_relaxation_time_1e18_per_ohm_m_s": {"300 K": [0.053, 0.53, 5.1, 45], "600 K": [0.048, 0.47, 4.6, 42], "900 K": [0.23, 0.49, 4.2, 39]}, "undoped_seebeck_coefficient_microvolt_per_K": {"600 K": 145, "900 K": 146}, "undoped_seebeck_coefficient_with_scattering_by_density_of_states_microvolt_per_K": {"600 K": 75, "900 K": 189}, "undoped_conductivity_over_relaxation_time_1e18_per_ohm_m_s": {"600 K": 0.0089, "900 K": 0.22}, "undoped_carriers_of_each_sign_per_cm3": {"600 K": 1.1e+17, "900 K": 3.2e+18}, "fermi_level_below_the_valence_band_top_eV": {"300 K": [-0.11, -0.05, 0.02, 0.13], "600 K": [-0.29, -0.17, -0.04, 0.12], "900 K": [-0.38, -0.3, -0.12, 0.1]}, "conductivity_mass_in_electron_masses": {"300 K": [0.53, 0.53, 0.55, 0.63], "600 K": [0.6, 0.61, 0.61, 0.67], "900 K": [0.66, 0.66, 0.67, 0.72]}, "seebeck_mass_in_electron_masses": {"300 K": [2.5, 2.5, 2.6, 2.5], "600 K": [2.5, 2.5, 2.5, 2.2], "900 K": [2.2, 2.2, 2.2, 2.0]}, "highest_power_factor_over_relaxation_time_1e10_W_per_m_K2_s": {"300 K": 33, "600 K": 66, "900 K": 88}, "doping_at_that_power_factor_per_cm3": {"300 K": 3e+20, "600 K": 5e+20, "900 K": 7e+20}, "seebeck_coefficient_at_that_power_factor_microvolt_per_K": {"300 K": 145, "600 K": 167, "900 K": 176}, "gap_of_these_bands_eV": 0.79}, "structure": {"origin_choice": 2, "cell": {"a": 11.253}, "sites": [["Sc", "16c", 0, 0, 0], ["Ge", "8b", 0.375, 0.375, 0.375], ["Se", "32e", 0.2402, 0.2402, 0.2402]], "relaxed_in": "r²SCAN+rVV10", "starting_structure": "a calculated one from the Open Quantum Materials Database"}, "ground_state": {"method": "r²SCAN+rVV10", "program": "dft", "energy_above_hull_meV_per_atom": 88, "magnetic_order": "none"}, "notes_on_the_results": {"notes": ["The undoped crystal's own electrons and holes change the coefficient by 10 μV/K or more up to 10¹⁸ per cm³ at 600 K and up to 10¹⁹ at 900 K, and the second set's often at heavier doping and lower temperature too. Those values hang on the gap, and on giving electrons and holes the same relaxation time. r²SCAN usually makes a gap too narrow. HSE06 gives these bands a gap of 1.19 eV.", "The bands have a gap of 0.79 eV, against a gap of 0.82 eV without spin–orbit coupling.", "Within 0.3 eV of their top, the valence bands have maxima at W (6 valleys) and at W (6 valleys, 0.06 eV lower). Valleys with a barrier of under 15 meV between them count as one.", "The undoped values hang on the gap, and the coefficient above all on the assumption that electrons and holes have the same relaxation time. At 300 K the gap is too wide for the sums to give them.", "The remaining notes are on the crystal's structure and ground state.", "Another structure of this formula, one built by analogy in space group Pnma, lies 16 meV per atom below the crystal.", "At its size, the gap in r²SCAN+rVV10 is typically 20 to 40% too narrow, by our tests, and can be under half the real one."]}, "run_times": {"this_property": ["r²SCAN single point, 2 runs (14 atoms): 8 s (3×3×3 k-mesh) and 10 s (5×5×5 k-mesh) on 4 vCPUs (AMD EPYC).", "r²SCAN single point with band energies, 3 runs (14 atoms, 4×4×4 k-mesh): from 12 s (bands at 15 k-points) to 16 s (bands at 33 k-points) on 4 vCPUs (AMD EPYC), summing to 42 s.", "r²SCAN+SOC single point with band energies, 3 runs (14 atoms, 4×4×4 k-mesh): from 19 s (bands at 10 k-points) to 46 s (bands at 64 k-points) on 16 vCPUs (AMD EPYC), summing to 1.8 min.", "BoltzTraP2, band interpolation and Boltzmann transport (14 atoms, 10 bands, 106 irreducible k-points): 5 s on 4 vCPUs (AMD EPYC).", "BoltzTraP2, band interpolation and search for valleys (14 atoms, 10 bands, 106 irreducible k-points): 3 s on 4 vCPUs (AMD EPYC).", "Together these used 33 vCPU-minutes."]}}